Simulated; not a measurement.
{"formula": "C17H17BrO5", "space_group": "P2_1", "property": "band gap", "method": {"name": "HSE06, without phonons or spin–orbit coupling, but for the values that name the coupling", "program": "dft", "known_error": "In our tests on crystals of molecules or rare-gas atoms, HSE06's gap was 2 to 4.6 eV narrower than our G₀W₀'s and 3.8 narrower than one measured band gap, though 0.3 above one edge of absorption."}, "notes": ["Coordinates of k are in the reciprocal axes of the conventional cell."], "values": {"band_gap_eV": 4.63, "gap_type": "direct", "valence_top_at": "zone-boundary point k = (0.5, 0, −0.5)", "conduction_bottom_at": "zone-boundary point k = (0.5, 0, −0.5)", "least_direct_gap_eV": 4.63, "band_gap_with_spin_orbit_eV": 4.63}, "structure": {"cell": {"a": 7.282, "b": 9.179, "c": 11.758, "beta": 107.71}, "sites": [["C", "2a", 0.0074, 0, 0.1751], ["C", "2a", 0.015, 0.2721, 0.7219], ["C", "2a", 0.0363, 0.4259, 0.7367], ["C", "2a", 0.0424, 0.6922, 0.1813], ["C", "2a", 0.0791, 0.8114, 0.6774], ["C", "2a", 0.0809, 0.9337, 0.0831], ["C", "2a", 0.1017, 0.5311, 0.659], ["C", "2a", 0.1362, 0.6697, 0.7409], ["C", "2a", 0.1668, 0.7835, 0.1244], ["C", "2a", 0.2969, 0.4848, 0.6465], ["C", "2a", 0.3901, 0.3257, 0.2015], ["C", "2a", 0.3983, 0.3275, 0.321], ["C", "2a", 0.4479, 0.0619, 0.6543], ["C", "2a", 0.4552, 0.0624, 0.7736], ["C", "2a", 0.4642, 0.4438, 0.1559], ["C", "2a", 0.4788, 0.4453, 0.3941], ["C", "2a", 0.4923, 0.4446, 0.5232], ["H", "2a", 0.0081, 0.0993, 0.5091], ["H", "2a", 0.0402, 0.4264, 0.9999], ["H", "2a", 0.0669, 0.3085, 0.3835], ["H", "2a", 0.0934, 0.1607, 0.8859], ["H", "2a", 0.0917, 0.9002, 0.741], ["H", "2a", 0.1159, 0.5915, 0.2192], ["H", "2a", 0.175, 0.8358, 0.6244], ["H", "2a", 0.1881, 1.0047, 0.0637], ["H", "2a", 0.1902, 0.7252, 0.0491], ["H", "2a", 0.286, 0.6702, 0.7976], ["H", "2a", 0.3076, 0.8, 0.1901], ["H", "2a", 0.3292, 0.2333, 0.1455], ["H", "2a", 0.3414, 0.2355, 0.3574], ["H", "2a", 0.3758, 0.1508, 0.5975], ["H", "2a", 0.3969, 0.1533, 0.8102], ["H", "2a", 0.3986, 0.0206, 0.426], ["H", "2a", 0.4718, 0.8369, 0.4369], ["O", "2a", 0.0251, 0.6425, 0.8256], ["O", "2a", 0.047, 0.0452, 0.4486], ["O", "2a", 0.0509, 0.2072, 0.6391], ["O", "2a", 0.3047, 0.4867, 0.5348], ["O", "2a", 0.4335, 0.4543, 0.7322], ["Br", "2a", 0.4596, 0.4407, 0.9935]], "relaxed_in": "r²SCAN+rVV10", "starting_structure": "a measured one from the Crystallography Open Database"}, "ground_state": {"method": "r²SCAN+rVV10", "program": "dft", "energy_above_hull_meV_per_atom": 213, "band_gap_eV": 3.76, "magnetic_order": "none"}, "notes_on_the_results": {"notes": ["Spin–orbit coupling doesn't change the gap in r²SCAN on this structure, and so is taken not to change HSE06's."]}, "run_times": {"this_property": ["HSE06 single point with band energies (80 atoms, 6 k-points, bands at 6 k-points): 2.3 min on 16 vCPUs (Intel Xeon).", "r²SCAN single point, 2 runs (80 atoms): 20 s (16 k-points) and 50 s (48 k-points) on 16 vCPUs (Intel Xeon).", "r²SCAN single point with band energies, 2 runs (80 atoms, 16 k-points): 31 s (bands at 62 k-points) and 34 s (bands at 5 k-points) on 16 vCPUs.", "r²SCAN+SOC single point with band energies (80 atoms, 16 k-points, with a search for the band edges over many further k-points): 5.9 min on 16 vCPUs (Intel Xeon).", "Together these used 2.8 vCPU-hours.", "Of these, the runs added for a study of the band edges with spin–orbit coupling (methods run: r²SCAN, r²SCAN+SOC) used 2.2 vCPU-hours.", "A calculation may also rest on runs that weren't added for it."]}}